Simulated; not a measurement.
{"formula": "Al(SO4)F", "space_group": "C2/c", "property": "elastic stiffness", "method": {"name": "r²SCAN, from the stresses under strains of about 1% with the atoms relaxed, at 0 K", "program": "dft", "known_error": "In our tests of r²SCAN on semiconductors and insulators without moments, the bulk modulus was typically 6% from the measured one (167 crystals), and the shear modulus 4%, mostly too high (57)."}, "notes": ["The constants are the independent ones, in Voigt's notation, with x along a and y in the plane of a and b.", "The first three moduli are a polycrystal's, as Hill's means of Reuss's and Voigt's bounds, and they give the sound speeds and the Debye temperature. The hydrostatic bulk modulus is a single crystal's, in the limit of zero pressure. The minimum conductivity is Cahill's estimate of what vibrations alone would carry in the same solid fully disordered, at high temperature, and isn't the crystal's.", "An elastically stable crystal can still have unstable vibrations.", "The remaining notes are on the crystal's structure and ground state.", "The gap in r²SCAN is typically 20 to 30% too narrow, by our tests."], "structure": {"cell": {"a": 6.549, "b": 7.651, "c": 6.81, "beta": 116.28}, "sites": [["Al", "4a", 0, 0, 0], ["S", "4e", 0, 0.3356, 0.25], ["O", "8f", 0.0803, 0.2257, 0.1201], ["O", "8f", 0.187, 0.448, 0.3962], ["F", "4e", 0, 0.9234, 0.25]], "relaxed_in": "r²SCAN", "starting_structure": "a calculated one from the Open Quantum Materials Database"}, "values": {"bulk_modulus_GPa": 91.8, "shear_modulus_GPa": 52.3, "young_modulus_GPa": 132, "poisson_ratio": 0.26, "elastically_stable": true, "elastic_constants_GPa": {"C11": 122, "C12": 82.6, "C13": 49.7, "C22": 157, "C23": 46.4, "C33": 205, "C44": 37.3, "C55": 95.0, "C66": 57.8, "C15": 20.8, "C25": 12.1, "C35": -4.1, "C46": -8.2}, "density_g_per_cm3": 3.08, "hydrostatic_bulk_modulus_GPa": 90.2, "bulk_modulus_bounds_GPa": [90.2, 93.4], "shear_modulus_bounds_GPa": [46.3, 58.3], "universal_anisotropy_index": 1.3, "bulk_over_shear_modulus": 1.75, "young_moduli_along_x_y_z_GPa": [72.2, 99.6, 181], "linear_compressibilities_along_x_y_z_per_TPa": [5.37, 2.8, 2.92], "longitudinal_sound_speed_km_per_s": 7.24, "transverse_sound_speed_km_per_s": 4.12, "mean_sound_speed_km_per_s": 4.58, "debye_temperature_K": 614, "minimum_lattice_thermal_conductivity_W_per_m_K": 1.7}, "ground_state": {"method": "r²SCAN", "program": "dft", "energy_above_hull_meV_per_atom": 0, "magnetic_order": "none"}, "notes_on_the_results": {"notes": ["The remaining notes are on the crystal's structure and ground state.", "The crystal's relaxation began in space group P-1 with 14 atoms in the primitive cell, and ended within 0.03 Å of the higher symmetry of space group C2/c."]}, "run_times": {"this_property": ["r²SCAN relaxation in a fixed cell for the elastic constants, 13 runs (14 atoms, 140 k-points): from 7 s (1 step) to 27 s (8 steps) on 16 vCPUs (AMD EPYC), summing to 3.7 min."]}}